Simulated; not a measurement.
{"formula": "MgCo2B2", "space_group": "I4/mmm", "property": "surface energy and work function", "of": {"face": "(1 0 1)", "terminations": ["Co, with B at 0.42 Å beneath it as cut", "Mg, with Co at 0.79 Å beneath it as cut"]}, "method": {"name": "r²SCAN on a slab", "program": "dft", "known_error": "In our r²SCAN tests, work functions were 0.2 eV too low on average and up to 0.7 (37 faces of 16 crystals), and five elements' mean surface energies within 21% of measurement; compounds' are untested."}, "notes": ["The slab has no spin, so any moment that Co would take up at the face is left out.", "The surface stress is rough: in our test on one face of a metal, it went from 0.8 to 1.9 N/m with the mesh and the thickness.", "The cut breaks 26.3 Mg–B (2.62 Å), 26.3 Mg–Co (2.67 Å), 13.2 Co–B (2.02 Å) and 13.2 Co–Co (2.43 Å) bonds per nm², for the two new faces together.", "The slab's two sides differ, so its energy and stress are their means, and any pair of numbers is in the order of the terminations.", "The slab is bare and stoichiometric. A learned potential (PET-OMat) chose its cut and starting positions, from which r²SCAN relaxed it, with its middle held. A reconstruction may have been missed, and no other thickness was tried.", "The remaining notes are on the crystal's structure and ground state.", "r²SCAN puts the magnetic metals Cr, Fe and Co too low in energy beside many of their compounds, so one that has been made can seem unstable, most of all where that element is among its competing phases."], "structure": {"cell": {"a": 3.435, "c": 8.158}, "sites": [["Mg", "2a", 0, 0, 0], ["Co", "4d", 0, 0.5, 0.25], ["B", "4e", 0, 0, 0.3811]], "relaxed_in": "r²SCAN", "starting_structure": "a calculated one from the Open Quantum Materials Database", "slab": {"atoms": 25, "thickness_A": 15.8, "surface_cell": {"a": 3.44, "b": 4.75, "gamma": 111.2}}}, "values": {"mean_surface_energy_J_per_m2": 2.82, "work_function_eV": [4.32, 3.67], "mean_tensile_surface_stress_averaged_over_directions_N_per_m": 2.6, "outer_atoms_move_out_from_slab_middle_A": [{"Co": -0.1}, {"Mg": -0.13}]}, "ground_state": {"method": "r²SCAN", "program": "dft", "energy_above_hull_meV_per_atom": 13, "magnetic_order": "none"}, "notes_on_the_results": {"notes": ["Another cut of this face gives 2.78 J/m²."]}, "run_times": {"this_property": ["The learned potential PET-OMat, first guess at the structure, which DFT may not use (5 atoms): 13 s on 4 vCPUs (AMD EPYC).", "The learned potential PET-OMat, screening and relaxations of candidate slabs, 3 runs (at most 112 atoms): from 36 s (1 face) to 2.5 min (12 faces) on 16 vCPUs, summing to 3.7 min.", "r²SCAN relaxation in a fixed cell, 5 runs (cell with vacuum, 5 steps): from 13 s (20 atoms, 121 k-points) to 54 s (25 atoms, 121 k-points) on 16 vCPUs, summing to 2.7 min.", "r²SCAN single point, 7 runs: from 20 s (40 atoms, 144 k-points, cell with vacuum) to 71 s (50 atoms, 96 k-points, cell with vacuum) on 16 vCPUs, summing to 4.0 min.", "r²SCAN single point, 3 runs (5 atoms): from 10 s (16×16×16 k-mesh) to 41 s (3,968 k-points) on 4 vCPUs (AMD EPYC), summing to 83 s.", "Together these used 2.9 vCPU-hours.", "These runs were for 5 cuts of its faces together."]}}